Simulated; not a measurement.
{"formula": "Sr3Ta2O7", "space_group": "I4/mmm", "property": "Bader charges", "method": {"name": "r²SCAN, with Bader's analysis of the density", "program": "our DFT code", "known_error": "In our tests on over 100 crystals, our DFT code's and VASP's mean charges of an element differed by 0.01 e in the median, and by about 0.3 e at most, in perchlorates, where our DFT code's match a calculation with all the electrons."}, "notes": ["Sites are numbered by element in the order of the structure's list, and are given only where an element's atoms differ by 0.05 e or more.", "A Bader charge is not an oxidation state: in a salt it's usually smaller, and in an alloy it also counts how the atoms share the space.", "Our own script averages the atoms' charges, and gives any maximum of the density on a bond between two like atoms of a non-metal or metalloid to those atoms.", "Electrons between the atoms, as in an electride, count as an atom's unless the density has a maximum there.", "The values leave out spin–orbit coupling."], "values": {"mean_charges_e": {"Sr": 1.59, "Ta": 2.59, "O": -1.42}, "charges_of_unlike_sites_e": {"O1": -1.4, "O2": -1.46, "O3": -1.41}, "mean_basin_volumes_Å3": {"Sr": 16.8, "Ta": 9.8, "O": 13.9}}, "structure": {"cell": {"a": 4.017, "c": 20.736}, "sites": [["Sr", "2a", 0, 0, 0], ["Sr", "4e", 0, 0, 0.1864], ["Ta", "4e", 0, 0, 0.4025], ["O", "2b", 0, 0, 0.5], ["O", "4e", 0, 0, 0.303], ["O", "8g", 0, 0.5, 0.0969]], "relaxed_in": "r²SCAN", "starting_structure": "a calculated one from the Alexandria database"}, "ground_state": {"method": "r²SCAN", "program": "our DFT code", "energy_above_hull_meV_per_atom": 78, "magnetic_order": "none"}, "run_times": {"this_property": ["Our DFT code, r²SCAN single point with Bader charges (12 atoms, 576 k-points): 19 s on 4 vCPUs (AMD EPYC)."]}}